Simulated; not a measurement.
{"property": "binding of a point defect to a dislocation", "host": "GaSb", "host_structure": "zinc-blende", "dislocation": "30° Shockley partial", "burgers_vector": "1/6⟨112⟩, 2.50 Å long", "line": "⟨110⟩", "glide_plane": "{111}", "core": "Ga core", "form": "glide set, with its core atoms paired along the line", "defect": "Ga in place of Sb", "series": ["Substitutes for Sb, and its vacancy, at the 30° Shockley partial (Ga core) in GaSb, by defect", "Ga in place of Sb at the dislocations of GaSb, by dislocation"], "definition": "The defect's energy in the perfect crystal less that at its best place found at the core, each over the same cell without it, so that a positive value means attraction. The defect is defined by the atoms added and removed, and may take any shape. The main value has the Fermi level at the middle of each method's own gap, and on each side the charge that HSE06 makes stable there, among those found. The cores' own bands keep their filling.", "cell": "A periodic cell of 576 atoms, 17.3 Å long along the line, has two straight dislocations of opposite sign, joined by a ribbon of intrinsic stacking fault. Each lies 21 Å from the nearest other, and the cell was strained to cancel its mean stress, except along the line. The two cores are chemically unlike, and can carry opposite charges, which shifts each one's electrostatic potential. One dislocation takes the defect.", "method": "Plane-wave PAW DFT in our DFT code, at 0 K, with no vibrations or spin–orbit coupling. Every run has a cutoff of 330 eV (the middle of its fade, and below the program's default for many elements), with our DFT code's larger frozen core for Sb, and Gaussian smearing of 0.01 eV. r²SCAN relaxed the structures, at its own lattice. The values in HSE06 and a dielectric-dependent r²SCAN hybrid (6.4% exact exchange, which is 1/ε∞ in r²SCAN) are single points on those. Each supercell's energy follows our DFT code's search for lower electronic states, magnetic ones included. The reference is a perfect supercell of 576 atoms with the same length along the line. Forces are under 0.02 eV/Å, at the k-point (¼, ¼, ¼). Charged cells have Kumagai and Oba's correction, with r²SCAN's static permittivity (a mean of 16.8), and the two cells are aligned by the potential at the atoms farthest from the cores. A charge counts only where our own test finds its carriers bound to the defect, and not spread through the cell or along a core. A carrier that only a hybrid's own relaxation would trap is missed.", "search": "At the core the learned potential PET-MAD made 68 relaxations, from unlike sites and from random leaps. At each charge of the main search another learned potential relaxed 48 starts. DFT relaxed 29 structures: the lowest of those and some sites picked for their strain or bonding, and at other charges its own lowest and some with a bond opened, and some for their likeness to the crystal's best. The perfect crystal was searched likewise, with 5 in DFT.", "known_errors": "This kind of calculation missed its small check against measurements. In Si, r²SCAN binds neutral O 44% and neutral B 90% more strongly than measured, and neutral Au 53% more weakly, though measurements average over sites. A weaker check of sites, mostly against images of nitride alloys, passed with 9 of 10: in eight cases in GaN, AlN and diamond (four from one experiment) r²SCAN puts the solute on the observed side of the core, as its size alone would, and in GaN it picks the dislocation that gathers more Al, but not the one that gathers more Mg. Binding energies in other hosts, and the charge levels, are unchecked. In 15 repeats, a cell with 1.8 times the atoms changed r²SCAN's binding by 0.025 eV (3%) on average, and by up to 0.08 eV (20%) for a charged dopant in GaAs. In 5, a longer line changed it by 0.016 eV (1%) on average. In 29 random cases, two searches from different seeds, one twice as wide and neither with exchanges of atoms, gave main values within 0.05 eV in 25. For a vacancy and an interstitial in SiC they differed by 0.6 and 0.7 eV (19 and 66%). In 6 cases the energy at some charge differed by over 0.1 eV, so the other charges and the levels are less sure. On 67 bindings in 14 semiconductors, r²SCAN in VASP differed by 0.024 eV (2%) on average, and at most by 0.18 eV (43%), for Cu in InP. That leaves out five in which VASP ended in another spin state, and those in which it gave no value. In 58 tests of r²SCAN, PBEsol and RPBE on small cells, these settings gave forces within 0.5% of those at 600 eV with the default cores.", "doubts": ["Some of these results are doubtful; see the notes after them."], "charge": {"at_the_core": 0, "in_the_perfect_crystal": -2}, "binding_energy_eV": {"r²SCAN": 0.02, "HSE06": 0.03, "dielectric-dependent r²SCAN hybrid": -0.03}, "by_charge": {"+2": {"r²SCAN at the core": "leaves holes in a band", "r²SCAN in the perfect crystal": "not calculated"}, "0": {"r²SCAN at the core": "4 Ga at 2.49–2.62 Å, 0.0 μB", "r²SCAN in the perfect crystal": "leaves holes in a band"}, "−1": {"r²SCAN at the core": "4 Ga at 2.45–2.48 Å, 1.0 μB", "r²SCAN in the perfect crystal": "4 Ga at 2.43–2.45 Å, 0.9 μB", "binding_eV": {"r²SCAN": 0.1, "HSE06": 0.17}}, "−2": {"r²SCAN at the core": "4 Ga at 2.45–2.47 Å, 0.0 μB", "r²SCAN in the perfect crystal": "4 Ga at 2.43 Å, 0.0 μB"}}, "charge_levels": {"about": "Transitions between the charges that count, in eV above the perfect crystal's valence edge, so with no shallow, hydrogen-like ones. HSE06 has only the charges that r²SCAN makes stable, or nearly so, in or near its gap, at the core or in the crystal. The core's are given only within the window in which the clean core stays neutral, as judged by the clean array's bands and by opening a bond to trap two carriers.", "r²SCAN": {"crystal's_gap": 0.42, "in_the_perfect_crystal": {"−1/−2": 0.11}, "window": [0.09, 0.36], "at_the_core": {"0/−1": 0.23, "−1/−2": 0.23}, "binding_eV_with_the_Fermi_level_at_the_window's_ends": [0.23, -0.02]}, "HSE06": {"crystal's_gap": 0.78, "in_the_perfect_crystal": {"−1/−2": 0.17}, "window": [0.1, 0.69], "at_the_core": {"0/−2": 0.41}, "binding_eV_with_the_Fermi_level_at_the_window's_ends": [0.54, -0.01]}}, "structures_in_r²SCAN": {"about": "Of the main states. Atoms are given in Å from the guest, with z along the line, and at the core y normal to {111}. The crystal's nearest neighbours are 2.66 Å apart. A Löwdin charge depends on its basis, and suits only a comparison of the two places.", "clean_core": {"period_ang": 8.67, "in_8.67_ang_of_line": {"rings_of_3_4_5_or_7_atoms": {"5": 3}, "atoms_without_their_four_usual_neighbours": {"Ga bonded to 1 Ga and 3 Sb": 2}}, "shortest_and_longest_bonds_ang": {"Ga–Sb": [2.61, 2.76], "Ga–Ga": [2.51, 2.51]}, "least_and_greatest_bond_angle_deg": [87, 130]}, "at_the_core": {"ang_from_the_core's_middle": 2.3, "side": "level with its middle", "clean_site's_Voronoi_volume_percent_over_the_crystal's": 9.8, "clean_site's_neighbours": {"Ga": 4}, "electron's_potential_energy_at_the_clean_site_over_the_far_atoms'_eV": 0.2, "nearest_atoms": "4 Ga at 2.49–2.62 Å", "ang_off_its_site": 0.07, "host_atoms_that_moved_over_0.3_bonds": 0, "Lowdin_charge_e": -0.08, "moment_added_to_the_cell_muB": 0.0, "atoms": ["Ga 0.00 0.00 0.00", "Ga 1.30 0.80 -1.97", "Ga -0.35 -2.41 -0.61", "Ga 1.29 0.93 2.05", "Ga -2.00 0.98 1.37", "Sb 1.03 -3.45 1.55", "Sb -2.08 3.51 0.39", "Sb 3.79 -0.01 1.92", "Sb 0.22 -0.03 4.29", "Sb 1.55 3.51 -2.00", "Sb 0.24 -0.04 -4.35", "Sb -4.37 -0.02 0.71", "Sb 3.80 -0.02 -2.35", "Ga 0.36 4.48 0.18", "Ga -2.09 1.10 3.88", "Sb 1.02 -3.54 -2.66", "Sb 1.56 3.57 2.34", "Sb -2.81 -3.48 -1.03", "Ga -0.16 -2.64 3.79"]}, "in_the_perfect_crystal": {"nearest_atoms": "4 Ga at 2.43 Å", "ang_off_its_site": 0.0, "host_atoms_that_moved_over_0.3_bonds": 0, "Lowdin_charge_e": -0.26, "moment_added_to_the_cell_muB": 0.0, "charge_correction_eV": 0.15, "atoms": ["Ga 0.00 0.00 0.00", "Ga -1.14 0.81 1.98", "Ga -1.14 0.81 -1.98", "Ga 2.29 0.81 0.00", "Ga 0.00 -2.43 0.00", "Sb 2.50 3.49 0.00", "Sb -0.02 0.02 4.30", "Sb -0.02 0.02 -4.30", "Sb -2.46 -3.53 0.00", "Sb -3.71 0.02 -2.17", "Sb 1.23 -3.53 -2.13", "Sb 3.73 0.02 2.13", "Sb 3.73 0.02 -2.13", "Sb -1.25 3.49 2.17", "Sb -3.71 0.02 2.17", "Sb -1.25 3.49 -2.17", "Sb 1.23 -3.53 2.13"]}}, "notes_on_the_results": {"doubts": ["The defect is hardly bound or is repelled, so the value is only that of the best place tried, 2 Å from the core's middle, and would tend to zero farther out.", "Our DFT code warned of gap_may_close in HSE06 and the dielectric-dependent r²SCAN hybrid."]}, "run_times": ["r²SCAN relaxation of the host alone in the dipole's cell, with a search for lower electronic states, in our DFT code (576 atoms): 65 s on one H100.", "a search of a defect's sites and shapes, with the learned potential PET-MAD, 2 runs (576 atoms): 220 to 242 s each on 16 vCPUs (AMD EPYC).", "r²SCAN relaxation of the defect in the dipole's cell, with a search for lower electronic states, in our DFT code, 29 runs (576 atoms): 58 to 156 s each on one H100.", "relaxations with a learned potential, and not DFT, 8 runs (576 atoms): 2 to 8 s each on one shared H100.", "HSE06 single point of the defect in the dipole's cell, with a search for lower electronic states, in our DFT code, 3 runs (576 atoms): 129 to 148 s each on one H100.", "HSE06 single point of the host alone in the dipole's cell, with a search for lower electronic states, in our DFT code (576 atoms): 136 s on one H100.", "r²SCAN relaxation of carriers that the clean core traps, in the dipole's cell, with a search for lower electronic states, in our DFT code, 2 runs (576 atoms): 66 to 72 s each on one H100.", "HSE06 single point of carriers that the clean core traps, in the dipole's cell, with a search for lower electronic states, in our DFT code (576 atoms): 133 s on one H100.", "dielectric-dependent r²SCAN hybrid single point of the defect in the dipole's cell, with a search for lower electronic states, in our DFT code (576 atoms): 185 s on one H100.", "dielectric-dependent r²SCAN hybrid single point of the host alone in the dipole's cell, with a search for lower electronic states, in our DFT code (576 atoms): 178 s on one H100.", "r²SCAN relaxation of the host alone in the perfect supercell, with a search for lower electronic states, in our DFT code (576 atoms): 57 s on one H100.", "r²SCAN relaxation of the defect in the perfect supercell, with a search for lower electronic states, in our DFT code, 5 runs (576 atoms): 62 to 100 s each on one H100.", "HSE06 single point of the defect in the perfect supercell, with a search for lower electronic states, in our DFT code, 2 runs (576 atoms): 131 to 175 s each on one H100.", "HSE06 single point of the host alone in the perfect supercell, with a search for lower electronic states, in our DFT code (576 atoms): 136 s on one H100.", "dielectric-dependent r²SCAN hybrid single point of the defect in the perfect supercell, with a search for lower electronic states, in our DFT code (576 atoms): 174 s on one H100.", "dielectric-dependent r²SCAN hybrid single point of the host alone in the perfect supercell, with a search for lower electronic states, in our DFT code (576 atoms): 161 s on one H100."]}